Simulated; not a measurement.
{"formula": "Ag2CdSiS4", "space_group": "Pmn2_1", "property": "lattice thermal conductivity", "of": {"temperature_K": 600}, "method": {"name": "the phonons' Boltzmann equation with three-phonon, four-phonon and isotope scattering, and wave-like tunnelling between branches, on forces from r²SCAN", "program": "The DFT code, phono3py 4.13 and FourPhonon 1.3, with our own scripts for the force constants", "known_error": "In our tests near 300 K, some in PBEsol, crystals that were too anharmonic for this method or had imaginary modes came out at 0.3 to 4 times the measured value."}, "notes": ["The crystal is taken as perfectly ordered, and any mixing of its elements on one kind of site, as in a solid solution, would usually lower the conductivity, and greatly if their masses differ widely.", "Wavevectors q are in the reciprocal axes of the conventional cell.", "The remaining notes are on the crystal's structure and ground state.", "r²SCAN puts Cu's and Ag's filled d levels too high, so such a compound's gap is typically 0.6 to 1.1 eV too narrow, and can close."], "caution": "Some of these results are doubtful; see the notes after them.", "structure": {"cell": {"a": 7.648, "b": 7.045, "c": 6.606}, "sites": [["Ag", "4b", 0.2397, 0.173, 0], ["Cd", "2a", 0, 0.3633, 0.4814], ["Si", "2a", 0, 0.6766, 0.9834], ["S", "2a", 0, 0.3945, 0.8679], ["S", "2a", 0, 0.6815, 0.3057], ["S", "4b", 0.2263, 0.8279, 0.88]], "relaxed_in": "r²SCAN", "starting_structure": "a calculated one from the Materials Cloud three-dimensional crystals database, as copied in the data set Massive Atomic Diversity"}, "values": {"conductivity_W_per_m_K": null}, "ground_state": {"method": "r²SCAN", "program": "dft", "energy_above_hull_meV_per_atom": 0, "magnetic_order": "none"}, "notes_on_the_results": {"notes": ["The conductivity isn't settled at 600 K, since in displacements as large as thermal motion's the cubic forces are 30.4% of the harmonic ones, and we trust this perturbation theory only up to 30%. The fitted force constants give no imaginary phonon.", "Its phonons' widths are on average 11.7% of their frequencies, where we trust this perturbation theory only up to 8%. Without four-phonon scattering, whose calculated rates are unsure once they are so high, the mean width would be 7.4%. The solution itself came to 0.47 W/(m K), as a mean over directions. That and the figures below may be far off, and count as no values. In our tests, crystals that were too anharmonic mostly came out at 0.4 to 0.9 times their measured conductivities, but CuI at 4 times. The force constants were fitted to the forces in 86 randomly displaced supercells, with Born charges found by perturbation theory with r²SCAN.", "By direction, the solution came to 0.52 W/(m K) along a, 0.41 along b and 0.48 along c.", "The heat capacity is 1.81 MJ/(m³ K). In displacements as large as classical thermal motion's, the cubic forces are 30% of the harmonic ones. The strongest bonds set that figure, which says little of a loosely held atom. Over all the modes, most of which carry little heat, the phonons' widths are on average 11.7% of their frequencies, and would be 7.4% without four-phonon scattering. Four-phonon collisions make 35% of the scattering of those that carry the heat.", "Half of the heat is carried by phonons below 21 cm⁻¹, and nine tenths below 83, in a spectrum that reaches 542 and whose widest gap runs from 298 to 389. Half is carried by free paths of over 14 nm, in modes that hold 0.19% of the heat capacity. Half is carried by phonons that are faster than 1.6 km/s, and half by those that live longer than 7.3 ps. These medians follow whichever modes still carry the heat, so more scattering can raise them.", "By frequency, in steps of 20 cm⁻¹ from zero, the shares of the heat are 49, 29, 9, 3, 3, 0, 0, 1, 1 and 1%, with 5% above 200. By branch, counted from the lowest at each wavevector, the first 6 carry 28, 36, 10, 3, 1 and 1%, and the other 42 together 20%.", "These are the 8 modes with the largest shares of the heat on this mesh of 441 wavevectors, each with its number of equivalent wavevectors, its frequency, speed and lifetime, and their joint share: branch 2 at q = (1/7, 0, 0), ×2, 12 cm⁻¹, 1.9 km/s, 57 ps, 7.9%; branch 1 at q = (1/7, 0, 0), ×2, 10 cm⁻¹, 1.8 km/s, 44 ps, 5.2%; branch 2 at q = (0, 1/7, 1/9), ×4, 17 cm⁻¹, 2.2 km/s, 13 ps, 4.0%; branch 2 at q = (1/7, 1/7, 0), ×4, 17 cm⁻¹, 1.6 km/s, 21 ps, 3.8%; branch 3 at q = (0, 1/7, 0), ×2, 28 cm⁻¹, 3.8 km/s, 5.8 ps, 3.6%; branch 2 at q = (0, 1/7, 0), ×2, 12 cm⁻¹, 1.6 km/s, 32 ps, 3.6%; branch 2 at q = (0, 0, 1/9), ×2, 10 cm⁻¹, 1.6 km/s, 39 ps, 3.5%; branch 1 at q = (1/7, 0, 1/9), ×4, 13 cm⁻¹, 1.7 km/s, 18 ps, 3.3%. The modes nearest Γ also stand for the longer waves that the mesh misses, so their shares, and those of the lowest frequencies, depend on the mesh. The four-phonon rates are sampled at random, so the lifetime and share of a mode that is scattered mostly that way can be far off.", "It would be 37% higher without four-phonon scattering, the same with one isotope of each element, and the same by relaxation times, which treat every collision as resisting the flow. Tunnelling between modes gives 46% of it, or 0.22 W/(m K), which is left out of the shares of the heat above. Tunnelling isn't calculated again for any figure in grains, with one isotope or without four-phonon scattering. Our own correction for the longest sound waves, which phono3py's mesh samples poorly, gives 12% of the conductivity. In grains of 100 nm, whose walls scatter every phonon, it is 0.42 W/(m K), or 89% as much.", "At 600 K its phonons are strongly damped. Heat then also shifts their frequencies, which is left out, and can change the value by a third or more.", "A separate calculation of its harmonic spectrum, by frozen waves, found no imaginary mode at its own wavevectors."]}, "run_times": {"this_property": ["Drawing of randomly displaced supercells: 1 s on 4 vCPUs (AMD EPYC).", "r²SCAN single point, 90 runs: from 11 s (48 atoms, 2×2×2 k-mesh) to 85 s (80 atoms, 12 k-points) on 16 vCPUs, summing to 41 min.", "r²SCAN DFPT permittivity and Born charges with their ground state (16 atoms, 48 k-points, 384-point k-mesh for the field's response in a reduced basis): 6.0 min on 16 vCPUs (AMD EPYC).", "phono3py and FourPhonon, phonon Boltzmann transport with three-phonon scattering and randomly sampled four-phonon processes, after a fit of force constants to given forces (16 atoms, 441 three-phonon q-points): 3.2 min on 16 vCPUs (AMD EPYC).", "Together these used 13 vCPU-hours."]}}